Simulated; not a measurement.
{"formula": "Al2WO6", "space_group": "P4_2/mnm", "property": "large polarons", "method": {"name": "r²SCAN, by Fröhlich's model and Feynman's solution of it, from the band masses, the Born charges and the vibrations at Γ", "program": "dft", "known_error": "In our tests on six simple semiconductors and halides, the electrons' coupling lay within 20% of the value that follows from measurements in five (listed by Devreese, arXiv:cond-mat/0004497) and was half of it in CuCl (whose measured phonon we took from memory), and holes, edges of d or f bands and compounds of Pb, Bi or Po weren't tested."}, "notes": ["Spin–orbit coupling is left out. Where the edge is made of the p, d or f levels of W, it can change a mass severalfold, and the other values change with the mass.", "Masses are in electron masses, at the polar phonons' energy from each band edge, and α is the Fröhlich coupling. The model leaves out short-range forces, which can trap a carrier whatever its α.", "The remaining notes are on the crystal's structure and ground state.", "The gap in r²SCAN is typically 20 to 30% too narrow, by our tests."], "caution": "Some of these results are doubtful; see the notes after them.", "structure": {"cell": {"a": 4.486, "c": 8.604}, "sites": [["Al", "4e", 0, 0, 0.3359], ["W", "2a", 0, 0, 0], ["O", "4f", 0.3048, 0.3048, 0], ["O", "8j", 0.3017, 0.3017, 0.3338]], "relaxed_in": "r²SCAN", "starting_structure": "a calculated one from the Alexandria database"}, "values": {"electron_frohlich_coupling": 2.23, "electron_polaron_binding_meV": 217, "electron_polaron_mass_m_e": 1.7, "hole_frohlich_coupling": 2.69, "hole_polaron_binding_meV": 265, "hole_polaron_mass_m_e": 2.9, "mean_longitudinal_polar_phonon_meV": 95}, "ground_state": {"method": "r²SCAN", "program": "dft", "energy_above_hull_meV_per_atom": 13, "magnetic_order": "none"}, "notes_on_the_results": {"notes": ["ε∞ is 4.49 and ε₀ is 19.4, and 1/ε∞ − 1/ε₀, as a mean over directions, is 0.171. The longitudinal polar modes that screen most lie between 64 and 108 meV.", "Electrons, at Γ: the conductivity mass is 1.0, and α uses ⟨√m⟩² = 1.1. Summed over the polar modes, α is 2.23, and with a mean phonon of 94 meV the length √(ħ/2mω) is 6.0 Å. The polaron is bound by 217 meV, and its mass is 1.7. With the band's anisotropy, the coupling is taken to add to the polaron's mass as α = 2.49 would in a round band. By direction and band, the masses run from about 0.55 to 1.8 or more, so one mass stands for them only roughly.", "Holes, at Γ: the conductivity mass is 1.7, and α uses ⟨√m⟩² = 1.7. Summed over the polar modes, α is 2.69, and with a mean phonon of 95 meV the length √(ħ/2mω) is 4.9 Å. That is only a few atomic spacings, so the model's values are rough, and the carrier may well trap itself and hop. The polaron is bound by 265 meV, and its mass is 2.9."]}, "run_times": {"this_property": ["r²SCAN DFPT Γ-point phonons, permittivity and Born charges with their ground state (18 atoms, 100 k-points, further k-points of its own for the field's response): 31 s on 16 vCPUs (AMD EPYC).", "r²SCAN single point with band energies (18 atoms, 75 k-points, bands at 49 k-points): 13 s on 4 vCPUs (AMD EPYC).", "Together these used 9.1 vCPU-minutes."]}}